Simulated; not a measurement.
{"formula": "Li2PuF6", "space_group": "P-31m", "property": "band gap", "method": {"name": "HSE06, without phonons or spin–orbit coupling", "program": "dft", "known_error": "We have no test on such magnets, and in our tests on four magnetic dioxides of actinides HSE06 missed the measured gap by 0.3 eV on average."}, "notes": ["The least direct gap is taken within one spin.", "HSE06's band edges were sought on its k-mesh, at points where the ground state's bands lie at or near their edges, and where its own levels pointed to a narrower gap. So a place that symmetry doesn't fix is usually taken from those bands, and is only rough.", "Spin–orbit coupling, which is left out, splits a partly filled f shell, and may change this gap markedly.", "Coordinates of k are in the reciprocal axes of the conventional cell.", "The remaining notes are on the crystal's structure and ground state.", "A partly filled 5f shell has several states in r²SCAN, and a calculation can end in one that is up to 0.1 eV per atom above the lowest, with another gap and another ranking of the magnetic orders.", "r²SCAN puts the filled 5f levels of plutonium too high and the empty ones too low, so the real gap may be much wider than r²SCAN's, as it was by 1.5 to 2 eV in our tests of three dioxides.", "r²SCAN can choose the wrong magnetic order, or give one to a crystal that really has none."], "caution": "The crystal's structure or ground state is in some doubt; see the notes after the results.", "values": {"band_gap_eV": 3.81, "gap_type": "indirect", "valence_top_at": "Γ", "conduction_bottom_at": "near k = (0.67, −0.33, 0.21)", "least_direct_gap_eV": 3.88, "least_direct_gap_at": "M", "band_gap_with_spin_orbit_eV": null}, "structure": {"cell": {"a": 4.993, "c": 4.946}, "sites": [["Li", "2c", "1/3", "2/3", 0], ["Pu", "1b", 0, 0, 0.5], ["F", "6k", 0.3435, 0, 0.2302]], "relaxed_in": "r²SCAN", "starting_structure": "a calculated one from the Open Quantum Materials Database"}, "ground_state": {"method": "r²SCAN", "program": "dft", "energy_above_hull_meV_per_atom": 0, "band_gap_eV": 1.41, "band_gap_with_spin_orbit_eV": 1.47, "magnetic_order": "ferromagnetic", "kind_of_order_is_decided_in_this_method": false}, "notes_on_the_results": {"notes": ["Both edges belong to the majority spin.", "HSE06 with spin–orbit coupling isn't set up here for magnets. The change that the coupling makes in r²SCAN would leave a gap of 3.87 eV, but what it does to this partly filled shell there needn't hold in HSE06.", "The remaining notes are on the crystal's structure and ground state.", "The ground state's moments on plutonium are the spins alone, without the orbital moments that spin–orbit coupling brings. The real moments on plutonium, and their order, may be quite different, or they may vanish.", "The magnetic order is undecided, since the lowest states are too close to rank with confidence."]}, "run_times": {"this_property": ["HSE06 single point with band energies, 2 runs (9 atoms, 81 k-points, bands at 6 k-points, spin-polarised): 95 to 98 s each on 16 vCPUs (AMD EPYC).", "PBEsol+U single point, 2 runs (9 atoms, 3×3×3 k-mesh, spin-polarised): 3 s each on 4 vCPUs (AMD EPYC).", "PBEsol+U search for the lowest filling of the orbitals (9 atoms, 3×3×3 k-mesh, spin-polarised, light settings): 8 s on 4 vCPUs (AMD EPYC).", "Together these used 52 vCPU-minutes."]}}